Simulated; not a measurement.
{"formula": "SrCa2Cu9", "space_group": "R-3m", "property": "orbital make-up of the electronic states", "method": {"name": "r²SCAN, with Löwdin's projections of the states", "program": "our DFT code", "known_error": "In our tests on 61 crystals, our DFT code and VASP agreed within 0.05 eV on a centre and 1 point on a share nine times in ten, but another choice of orbitals often changes a share by 10 to 60% of itself, and typically moves a centre by 0.1 eV, or by 0.3 for an early metal's d and 0.7 for a metal's p."}, "notes": ["Our DFT code projects the states on free atoms' orbitals, made orthogonal by Löwdin's method, and our own script averages over energy, so counts and shares are approximate.", "A shell's centre is the mean energy of the middle 80% of its filled states, over all its element's atoms, and its marks are the means around their 10% and 90% points. Its count includes its share of the bonds, so a formally empty shell has one too.", "Energies are from the Fermi level, and states are counted down to −12 eV. A shell may have gaps between its marks, so its centre is a mean and needn't be a level. Weight in a distant band can pull a mark far out, and the centre too.", "Densities of states are of both spins, and are converged to about 5%, except beside narrow peaks and in dips. Those at the Fermi level are averaged over about 0.1 eV, so beside a steep edge they take in its tail.", "The empty d shells of Sr and Ca are projected on for the shares, and not for the counts.", "The d shells of Sr and Ca are wide enough to take in part of the neighbours' states, so their weight at the Fermi level can be too high."], "caution": "Some of these results are doubtful; see the notes after them.", "values": {"filled_shells": {"Cu 3d": {"electrons_per_atom": 9.8, "centre_eV": -3.05, "lower_mark_eV": -4.0, "upper_mark_eV": -2.1}}, "states_at_the_fermi_level_per_eV_per_atom": 0.41, "mean_states_per_eV_per_atom_in_ranges_from_the_fermi_level": {"−1.5 to 0 eV": 0.35, "−0.3 to 0 eV": 0.45, "0 to 0.3 eV": 0.37, "0 to 1.5 eV": 0.47}, "shares_at_the_fermi_level_percent": {"Ca 3d": 22, "Cu 3d": 19, "Sr 4d": 12, "the rest": 47}, "states_at_the_fermi_level_per_eV_per_atom_of_its_element": {"Sr 4d": 0.6, "Ca 3d": 0.54, "Cu 3d": 0.1}}, "structure": {"cell": {"a": 5.23, "c": 24.812}, "sites": [["Sr", "3a", 0, 0, 0], ["Ca", "6c", 0, 0, 0.143], ["Cu", "3b", 0, 0, 0.5], ["Cu", "6c", 0, 0, 0.3314], ["Cu", "18h", 0.1641, 0.8359, 0.4147]], "relaxed_in": "r²SCAN", "starting_structure": "a calculated one from the Alexandria database"}, "ground_state": {"method": "r²SCAN", "program": "our DFT code", "energy_above_hull_meV_per_atom": 41, "magnetic_order": "none"}, "notes_on_the_results": {"notes": ["Within 1.5 eV of the Fermi level the density of states, per eV and atom and averaged over about 0.1 eV, is highest (0.54) at +0.50 eV. Within 1.5 eV of the Fermi level it is lowest (0.28) at −1.00 eV.", "The rest of the states lies in shells that aren't named, such as most elements' outer s, or in no orbital, as between the atoms. At the Fermi level it is so large that the named shells are a poor description. Most metals' empty p shells aren't projected on, so their neighbours' counts and shares take in part of that weight."]}, "run_times": {"this_property": ["Our DFT code, r²SCAN single point with density of states, 2 runs (12 atoms, 8×8×8 k-mesh, 15×15×15 k-mesh for the density of states): 29 to 67 s each on 16 vCPUs.", "Of these, the runs added for the analysis of the shells (methods run: r²SCAN) used 18 vCPU-minutes.", "Of these, the runs added for the analysis of the Fermi level (methods run: r²SCAN) used 7.7 vCPU-minutes.", "A calculation may also rest on runs that weren't added for it."]}}